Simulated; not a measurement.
{"formula": "Tl2NbBr2Cl4", "space_group": "C2/m", "property": "magnetic ordering temperature, exchange couplings and magnons", "method": {"name": "r²SCAN+rVV10 fit to collinear orders' energies, with a classical Monte Carlo", "program": "The DFT code and UppASD 6.0.2", "known_error": "On insulators in our tests, it came within a quarter of the measured ordering temperature for 8 of 17, and was mostly too high."}, "notes": ["The couplings are from the energies of collinear orders, with the relaxed crystal held. 16 runs were made, in cells of up to 36 atoms. The k-meshes have 18 to 48 points.", "The magnons are from linear spin-wave theory without anisotropy.", "The Curie–Weiss temperature is much rougher than an ordering temperature, and can have the wrong sign where couplings compete.", "A coupling's neighbours are the number of such pairs that an atom of its first site has, on average.", "With the same couplings, quantum spins S would have mean-field and Curie–Weiss temperatures (S + 1)/S times as large as these classical ones.", "The values leave out spin–orbit coupling.", "The remaining notes are on the crystal's structure and ground state.", "Without a U, the gap in r²SCAN+rVV10 of a compound with moments on an open d shell can be several times too narrow.", "r²SCAN+rVV10 can choose the wrong magnetic order, or give one to a crystal that really has none."], "values": {"neel_temperature_K": 15, "mean_field_temperature_K": 22, "curie_weiss_temperature_K": -25, "model_keeps_the_order": true, "magnon_bandwidth_meV": 12, "fastest_magnon_speed_km_per_s": 9.9, "slowest_magnon_speed_km_per_s": 3.0, "mean_spins_with_what_they_induce_μB": {"Nb": 1.0}, "chief_couplings": [{"pair": "Nb–Nb", "distance_Å": 6.94, "neighbours": 2, "spins": "opposed", "J_meV": -0.58}, {"pair": "Nb–Nb", "distance_Å": 6.94, "neighbours": 4, "spins": "parallel", "J_meV": -0.09}, {"pair": "Nb–Nb", "distance_Å": 7.03, "neighbours": 2, "spins": "opposed", "J_meV": -0.06}, {"pair": "Nb–Nb", "distance_Å": 7.38, "neighbours": 4, "spins": "opposed", "J_meV": -1.22}]}, "structure": {"cell": {"a": 9.211, "b": 10.361, "c": 6.943, "beta": 130.82}, "sites": [["Tl", "4g", 0, 0.2641, 0], ["Nb", "2c", 0, 0, 0.5], ["Br", "4i", 0.2136, 0, 0.992], ["Cl", "4h", 0, 0.2357, 0.5], ["Cl", "4i", 0.2794, 0, 0.5491]], "relaxed_in": "r²SCAN+rVV10", "starting_structure": "a calculated one, made by putting other elements into a structure from the Materials Project or the Crystallography Open Database and relaxing it with the learned potential PET-OMat"}, "ground_state": {"method": "r²SCAN+rVV10", "program": "dft", "energy_above_hull_meV_per_atom": 0, "magnetic_order": "antiferromagnetic"}, "notes_on_the_results": {"notes": ["They are fitted to E = −Σ J e·e over pairs of unit vectors, so a positive J favours parallel spins. There are 5 couplings, out to 9.2 Å, which take in those of longer bonds. Of the couplings, 1 is too small to tell from none, and taken as none. The fit misses the energies by 0.03 meV per spin, where those energies span 6.2 meV per spin.", "All of one atom's couplings add up to: Nb +5.81 meV. In such a sum each counts as positive where it favours this order. In the model, parallel spins lie 6.2 meV per spin above this order, with the structure held.", "In the model this order is stable against every small turn, so no spiral, canting or other order lies lower."]}, "run_times": {"this_property": ["r²SCAN+rVV10 single point, 16 runs (spin-polarised): from 10 s (18 atoms, 40 k-points) to 31 s (36 atoms, 3×3×3 k-mesh) on 16 vCPUs, summing to 4.9 min.", "UppASD, classical Heisenberg Monte Carlo temperature scan with the model's ground state and spin waves (2 spins and 12 couplings per cell, supercells of some thousands of spins): 19 s on 16 vCPUs (AMD EPYC).", "Together these used 83 vCPU-minutes."]}}